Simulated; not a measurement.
{"material": "amorphous H₄₀Si₃₇B₁₈C₅ at 2.195 g/cm³", "nominal_atomic_percent": {"B": 18.0, "C": 5.0, "H": 40.0, "Si": 37.0}, "how_its_cells_were_made": "Learned potentials (NEPs) cooled 6 melts of about 139 atoms (starting temperature 2100 to 2400 K) at 4.7 to 20 K/ps, at the stated density. Of several coolings of each, the amorphous one of lowest energy was annealed by the learned potential PET-MAD. The amorphous ones were 6 from NEP89. VASP, in r²SCAN+rVV10 without spin, then relaxed each glass's atoms at 0 K. Springs hindered gas molecules from forming while it was hot. The density is an input. So fast a quench leaves far more dangling bonds than a real film has, and the composition may really crystallise or unmix.", "caution": "Some of these results are doubtful; see the notes after them.", "remarks": ["Some of these results are doubtful; see the notes after them."], "cell": "Number 1 of 6. One cell's values scatter about the glass's.", "atoms_in_the_cell": {"B": 25, "C": 7, "H": 55, "Si": 51}, "structure": {"method": "A learned potential's quench, last relaxed in r²SCAN+rVV10 by our DFT code.", "cubic_cell_side_angstrom": 11.17, "positions_angstrom": {"B": [[4.65, 5.16, 2.99], [10.95, 9.3, 6.08], [1.08, 0.64, 7.89], [2.23, 3.55, 8.08], [6.81, 1.99, 10.14], [4.94, 4.5, 1.29], [1.09, 10.23, 3.04], [6.17, 5.58, 1.88], [0.05, 8.28, 7.43], [3.05, 7.16, 0.79], [4.31, 7.82, 1.94], [1.08, 11.1, 0.48], [4.57, 7.12, 0.2], [8.68, 7.57, 4.16], [2.74, 5.6, 3.06], [2.78, 0.31, 0.74], [5.47, 6.81, 2.89], [3.91, 6.78, 3.46], [2.58, 7.18, 2.45], [3.35, 4.56, 1.8], [5.6, 5.75, 0.28], [3.78, 5.5, 0.27], [5.97, 0.76, 6.53], [5.92, 7.13, 1.26], [1.63, 0.39, 2.09]], "C": [[5.07, 0.27, 7.74], [3.21, 2.71, 9.02], [4.16, 9.43, 5.31], [2.74, 9.53, 9.35], [5.52, 10.14, 10.62], [2.34, 5.87, 1.52], [2.96, 9.07, 7.96]], "H": [[5.03, 4.21, 8.59], [4.67, 6.92, 6.02], [0.56, 8.74, 8.46], [6.74, 7.95, 1.03], [0.72, 1.4, 8.76], [2.79, 3.41, 4.28], [2.2, 3.04, 6.95], [3.34, 1.24, 0.25], [6.02, 9.54, 9.86], [3.95, 8.59, 5.94], [4.07, 2.38, 8.44], [3.73, 6.14, 8.18], [0.9, 9.81, 0.3], [3.94, 9.13, 4.29], [4.92, 4.46, 3.91], [3.37, 5.11, 6.05], [5.63, 0.45, 5.35], [6.2, 2.89, 4.64], [4.01, 0.28, 7.52], [4.61, 10.54, 10.2], [3.51, 10.26, 5.58], [6.14, 7.31, 3.74], [5.27, 9.5, 0.29], [2.01, 2.7, 11.06], [2.18, 6.95, 9.35], [3.61, 3.26, 9.87], [6.14, 5.41, 10.45], [6.94, 1.76, 8.91], [2.28, 9.52, 7.24], [5.2, 0.94, 8.59], [2.75, 1.8, 9.4], [3.28, 5.08, 10.45], [4.96, 8.11, 8.68], [5.32, 10.45, 8.11], [4.62, 7.76, 10.39], [1.69, 9.5, 9.63], [1.8, 0.25, 10.71], [3.84, 7.13, 4.57], [3.94, 10.6, 3.32], [2.85, 3.48, 1.84], [3.04, 10.57, 9.45], [2.01, 7.59, 5.39], [2.9, 7.98, 7.87], [7.25, 5.18, 2.14], [7.16, 0.85, 6.62], [3.36, 10.44, 0.73], [5.9, 2.77, 10.08], [1.77, 9.99, 4.07], [3.3, 8.95, 10.07], [5.2, 3.36, 1.04], [3.96, 9.33, 7.65], [1.98, 5.14, 3.83], [2.38, 7.89, 0.15], [4.36, 9.0, 2.08], [2.17, 0.24, 8.13]], "Si": [[5.93, 9.98, 5.36], [8.76, 10.38, 8.57], [9.51, 2.6, 7.54], [0.54, 2.15, 2.64], [10.33, 2.76, 10.44], [0.75, 5.51, 0.61], [0.17, 2.9, 4.86], [5.3, 2.49, 5.78], [1.45, 1.38, 6.05], [8.02, 7.34, 9.73], [8.07, 3.94, 4.12], [10.21, 10.39, 3.06], [8.44, 8.82, 2.69], [6.6, 0.33, 0.04], [7.6, 6.13, 4.94], [8.46, 5.15, 10.03], [6.93, 10.48, 3.34], [9.14, 9.02, 5.45], [8.61, 1.44, 9.33], [9.37, 7.65, 7.81], [1.24, 6.91, 6.46], [8.65, 10.4, 10.86], [8.7, 0.07, 4.66], [11.07, 5.29, 5.34], [9.18, 5.67, 6.65], [7.41, 9.27, 7.07], [8.12, 3.24, 0.03], [7.95, 4.21, 7.96], [3.27, 2.09, 4.76], [9.15, 2.25, 5.32], [8.98, 8.21, 0.5], [10.1, 4.45, 3.06], [0.82, 6.81, 9.9], [7.65, 2.57, 2.26], [10.42, 6.86, 3.56], [9.76, 5.89, 1.33], [2.74, 5.35, 7.39], [0.12, 8.24, 0.41], [10.45, 5.49, 8.88], [0.28, 3.47, 8.47], [5.91, 6.27, 6.47], [10.91, 10.4, 7.69], [0.9, 3.26, 0.67], [5.91, 1.01, 2.14], [5.74, 4.16, 7.31], [9.62, 1.29, 2.18], [0.53, 10.68, 5.0], [10.42, 0.61, 0.12], [6.29, 7.67, 8.27], [0.93, 8.24, 2.6], [3.59, 0.77, 2.83]]}}, "density": {"method": "It's an input.", "g_per_cm3": 2.19}, "pressure": {"method": "The static pressure at that density, in r²SCAN+rVV10 by our DFT code.", "known_error": "It was within 1.5 GPa of VASP's in 19 films. It depends on the quench, and isn't a prediction of a deposited film's stress.", "gpa": 8.6}, "thermal_conductivity": {"method": "Calculated by the harmonic theory of Allen and Feldman, in r²SCAN+rVV10 without spin, by our plane-wave PAW DFT code. That relaxed the cell's atoms again at its volume, to 0.003 eV/Å, and found its force constants by perturbation theory, at 500 eV and the k-point (¼, ¼, ¼). They were interpolated to 4×4×4 wavevectors. The long-ranged forces of the Born charges are left out in this cell, and the levels there are smeared by 0.05 eV. A mode's diffusivity sums its couplings to the others by the heat flux, and we gave that sum's delta function a Gaussian's standard deviation of 1.4 meV, which is four spacings of the lower half of the modes. The modes have Bose–Einstein statistics, and the structure is frozen at every temperature. Anharmonicity, the long free paths of sound waves, any electrons' heat and a film's interfaces are left out.", "known_error": "It failed its check, and can read far too low. For 17 films of silicon nitride, silicon and carbon at room temperature, it gave a median 0.7 of the measured value, and 0.4 to 1.0 for eight in ten. It told them apart no better than one constant does. Hydrogenated silicon came out at a third of the measured value, and a bulk diamond-like carbon at under a tenth. Three carbon films read 0.8 to 1.5 at room temperature, and 0.4 to 0.9 at 100 K.", "cautions": ["Some of these results are doubtful; see the notes after them."], "at_300_k_w_per_m_k": 0.587, "along_x_y_and_z_at_300_k_w_per_m_k": [0.552, 0.63, 0.578], "by_temperature_w_per_m_k": {"100 K": 0.351, "150 K": 0.455, "200 K": 0.519, "250 K": 0.559, "300 K": 0.587, "400 K": 0.619, "500 K": 0.637, "600 K": 0.647}, "notes_on_the_results": {"cautions": ["In this cell, halving or doubling the Gaussian changes the value at 100 K by 11%.", "Its response to a field was very uneven, or off by over 10% by the program's estimate, so it was run again without the field."]}}, "notes_on_the_results": {"caution": ["Some or all of this glass's cells have partly unmixed, into domains about as wide as a cell. So the values can depend on the cell's size, and needn't be a uniform glass's."], "remarks": ["The cells together hold free molecules, which a real film might lose: 2 C2H6, 1 C3H8, 2 CH4."]}, "run_times": ["r²SCAN+rVV10 relaxation, perturbation theory with a field and Allen–Feldman sums in our DFT code (138 atoms): 1,619 s on 16 vCPUs (AMD EPYC).", "r²SCAN+rVV10 relaxation, perturbation theory and Allen–Feldman sums in our DFT code (138 atoms): 730 s on 16 vCPUs (AMD EPYC)."]}